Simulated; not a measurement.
{"formula": "MoFeSi", "space_group": "Pnma", "property": "Bader charges", "method": {"name": "r²SCAN, with Bader's analysis of the density", "program": "our DFT code", "known_error": "In our tests on over 100 crystals, our DFT code's and VASP's mean charges of an element differed by 0.01 e in the median, and by about 0.3 e at most, in perchlorates, where our DFT code's match a calculation with all the electrons."}, "notes": ["A Bader charge is not an oxidation state: in a salt it's usually smaller, and in an alloy it also counts how the atoms share the space.", "Our own script averages the atoms' charges, and gives any maximum of the density on a bond between two like atoms of a non-metal or metalloid to those atoms.", "Electrons between the atoms, as in an electride, count as an atom's unless the density has a maximum there.", "The remaining notes are on the crystal's structure and ground state.", "r²SCAN puts the magnetic metals Cr, Fe and Co too low in energy beside many of their compounds, so one that has been made can seem unstable, most of all where that element is among its competing phases.", "r²SCAN can give a metal moments that are too large, or that the real one lacks, and can choose the wrong order."], "caution": "The crystal's structure or ground state is in some doubt; see the notes after the results.", "values": {"mean_charges_e": {"Mo": 0.45, "Fe": 0.05, "Si": -0.51}, "mean_basin_volumes_Å3": {"Mo": 14.7, "Fe": 11.1, "Si": 13.3}}, "structure": {"cell": {"a": 6.227, "b": 3.366, "c": 7.47}, "sites": [["Mo", "4c", 0.0377, 0.25, 0.1671], ["Fe", "4c", 0.1352, 0.25, 0.5597], ["Si", "4c", 0.2593, 0.25, 0.8646]], "relaxed_in": "r²SCAN", "starting_structure": "a calculated one from the Open Quantum Materials Database"}, "ground_state": {"method": "r²SCAN", "program": "our DFT code", "energy_above_hull_meV_per_atom": 31, "magnetic_order": "antiferromagnetic"}, "notes_on_the_results": {"notes": ["The remaining notes are on the crystal's structure and ground state.", "The crystal lies 31 meV per atom above another structure of this formula, one from our own calculations in space group Cmcm.", "In its magnetic order, a distortion shifts atoms by up to 0.02 Å, which is averaged out in the structure that is given."]}, "run_times": {"this_property": ["Our DFT code, r²SCAN single point with Bader charges (24 atoms, 270 k-points, spin-polarised): 1.7 min on 16 vCPUs (AMD EPYC)."]}}